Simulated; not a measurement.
{"formula": "TlCeSe2", "space_group": "R-3m", "property": "band gap", "method": {"name": "HSE06, without phonons or spin–orbit coupling", "program": "dft", "known_error": "We have no test on such magnets, and in our tests on 44 magnetic insulators of 3d metals HSE06 missed the measured gap by 0.7 eV on average."}, "notes": ["Whether the gap is direct is judged in the zone of the magnetic cell, which is twice as large as the crystal's primitive cell and folds its bands.", "Spin–orbit coupling, which is left out, splits a partly filled f shell, and may change this gap markedly.", "The remaining notes are on the crystal's structure and ground state.", "r²SCAN leaves the 4f electron of trivalent Ce at the Fermi level, which can make an insulator a metal. A partly filled 4f shell has several states in r²SCAN, and a calculation can end in one that is up to 0.1 eV per atom above the lowest.", "r²SCAN+rVV10 can choose the wrong magnetic order, or give one to a crystal that really has none."], "caution": "The crystal's structure or ground state is in some doubt; see the notes after the results.", "values": {"band_gap_eV": 2.11, "gap_type": "direct", "least_direct_gap_eV": 2.11, "band_gap_with_spin_orbit_eV": null}, "structure": {"cell": {"a": 4.336, "c": 22.85}, "sites": [["Tl", "3a", 0, 0, 0], ["Ce", "3b", 0, 0, 0.5], ["Se", "6c", 0, 0, 0.2376]], "relaxed_in": "r²SCAN+rVV10", "starting_structure": "a calculated one from the Open Quantum Materials Database"}, "ground_state": {"method": "r²SCAN+rVV10", "program": "dft", "energy_above_hull_meV_per_atom": 0, "band_gap_eV": 0.94, "band_gap_with_spin_orbit_eV": 0.86, "magnetic_order": "antiferromagnetic", "kind_of_order_is_decided_in_this_method": false}, "notes_on_the_results": {"notes": ["HSE06 with spin–orbit coupling isn't set up here for magnets. The change that the coupling makes in r²SCAN+rVV10 would leave a gap of 2.03 eV, but what it does to this partly filled shell there needn't hold in HSE06.", "The remaining notes are on the crystal's structure and ground state.", "The magnetic order is undecided, since the lowest states are too close to rank with confidence."]}, "run_times": {"this_property": ["HSE06 single point with band energies (8 atoms, 36 k-points, bands at 6 k-points, spin-polarised): 4.8 min on 16 vCPUs (AMD EPYC)."]}}